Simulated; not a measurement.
{"formula": "RbPbMnBr5", "space_group": "C2/c", "property": "refractive index and optical absorption", "method": {"name": "r²SCAN+U+rVV10 by independent particles, moved to HSE06's gap, without excitons, local fields, phonons or spin–orbit coupling", "program": "dft", "known_error": "We have no test on magnets, and in our tests on 54 other crystals with direct gaps over 1.2 eV, it missed the refractive index measured below the gap by 3% on average."}, "notes": ["In a magnet one shift for all transitions is crude, and those within an ion's own shell, which colour many such crystals, are missing. If p, d or f levels of Pb form a band edge, spin–orbit coupling mixes them, which can brighten a weak or forbidden transition, though not one that parity forbids, and can shrink the spread between polarisations.", "Spin–orbit coupling, which is left out, narrows the band gap by an estimated 0.61 eV, and may move the onsets by as much.", "The onsets share the error of HSE06's gap. In our tests on 44 magnetic insulators of 3d metals, HSE06 missed the measured gap, mostly an edge of absorption, by 0.7 eV on average, and was usually too wide.", "The remaining notes are on the crystal's structure and ground state.", "In our tests on five chlorides and bromides, the gap in r²SCAN with a U was up to 1.5 eV too narrow.", "With spin–orbit coupling a gap in r²SCAN+U+rVV10 is usually too narrow, so it needn't be nearer the real one than the gap without.", "r²SCAN+U+rVV10 can choose the wrong magnetic order, or give one to a crystal that really has none."], "values": {"refractive_index_at_long_wavelengths": 1.88, "electronic_permittivity": 3.54, "refractive_index_at_589_nm": 1.95, "refractive_index_at_589_nm_by_polarisation": {"nearly perpendicular to the bc plane": 1.92, "along b": 1.95, "at 8° from c": 1.97}, "birefringence_at_long_wavelengths": 0.042, "birefringence_at_589_nm": 0.048, "abbe_number": 19, "onset_of_direct_absorption_at_1_per_μm_eV": 4.13, "onset_above_band_gap_eV": 0.13, "onset_of_direct_absorption_at_10_per_μm_eV": 4.43, "direct_absorption_at_589_nm_per_μm": 0, "efficiency_of_an_ideal_solar_cell_0.5_μm_thick_by_direct_absorption_percent": 0.0}, "structure": {"cell": {"a": 9.514, "b": 13.003, "c": 10.328, "beta": 113.12}, "sites": [["Rb", "4e", 0, 0.3585, 0.25], ["Pb", "4a", 0, 0, 0], ["Mn", "4e", 0, 0.6847, 0.25], ["Br", "4e", 0, 0.1031, 0.25], ["Br", "8f", 0.1284, 0.2097, 0.625], ["Br", "8f", 0.1741, 0.4279, 0.9493]], "relaxed_in": "r²SCAN+U+rVV10 (U = 1.7 eV on Mn)", "starting_structure": "a calculated one from the Alexandria database"}, "ground_state": {"method": "r²SCAN+U+rVV10", "program": "dft", "energy_above_hull_meV_per_atom": 74, "magnetic_order": "antiferromagnetic"}, "notes_on_the_results": {"notes": ["Every transition is moved up by 0.50 eV, which makes the least direct gap 4.11 eV, as in HSE06. The band gap in HSE06 is 4.00 eV, and without phonons nothing is absorbed between the two.", "The transition across r²SCAN+U+rVV10's least direct gap, at Γ, is weak: its Kane energy 2|p|²/m is 0.42 eV, as a mean over polarisations. The first transition at that point whose mean Kane energy is 1 eV or more lies 0.66 eV higher.", "Some polarisation reaches 1 per μm at 4.11 eV, and at 4.36 eV all of them do, a spread of 0.25 eV. The first polarisation lies along a and the last along b, 90° apart.", "Up to 11 eV, the mean ε₂, smoothed by 0.1 eV, has peaks of 3.8 at 4.9 eV, 5.0 at 5.8 eV and 3.4 at 9.4 eV."]}, "run_times": {"this_property": ["HSE06 single point with band energies (16 atoms, 12 k-points, bands at 4 k-points, spin-polarised): 43 s on 16 vCPUs (Intel Xeon).", "PBEsol+U single point (16 atoms, 9 k-points, spin-polarised): 20 s on 4 vCPUs (Intel Xeon).", "HSE06 single point (16 atoms, 12 k-points, spin-polarised): 66 s on 16 vCPUs (Intel Xeon).", "r²SCAN+U+rVV10 single point with independent-particle optics (16 atoms, 84 k-points, 183 bands, k·p interpolation between the k-points, spin-polarised): 5.2 min on 16 vCPUs (Intel Xeon).", "r²SCAN+U+rVV10 single point with independent-particle optics (16 atoms, 84 k-points, 1 k-point for the optics, 56 empty bands, spin-polarised): 3.5 min on 16 vCPUs (Intel Xeon).", "Together these used 2.8 vCPU-hours."]}}